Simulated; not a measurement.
{"formula": "Hf6NbIr5", "space_group": "Cmmm", "property": "optical response and colour of a metal", "method": {"name": "r²SCAN", "program": "dft", "known_error": "In our tests on 21 metals, its reflectance near 633 nm missed the measured one by 4 percentage points in the median, but by 19 to 28 in copper, TiN and AuAl₂, and in an earlier test by 38 in VN."}, "notes": ["The spectrum is that of independent particles, without local fields or spin–orbit coupling. The free electrons' damping isn't calculated, but taken as 0.1 eV. The transitions between bands are smeared by 0.1 eV, and their lifetimes, which would smooth peaks and dips, are left out.", "A reflectance is a flat surface's at normal incidence, and the colour is that of its mirror reflection in daylight. They and ε are means over polarisations. The film is free-standing and has that mean ε, and the sunlight is AM1.5G. The sphere is far smaller than the wavelength, and a value for a range is a mean over photon energy.", "The lowest plasmon is taken as the first energy at which ε₁ rises through zero with an ε₂ under 2, or under 5 if that zero is sharp. The strongest peak of energy loss can lie far higher. Over 8 eV ε₁ often grazes zero, so the plasmon can be many eV wide, and another zero could have counted. Its energy hasn't been tested against measurement."], "values": {"unscreened_plasma_energy_of_free_electrons_eV": 4.42, "least_unscreened_plasma_energy_over_polarisations_eV": 4.07, "polarisation_of_plasmon_and_onset": "along c", "lowest_plasmon_eV": 15.75, "interband_onset_eV": null, "reflectance_percent": {"450 nm": 50, "550 nm": 54, "633 nm": 55, "650 nm": 55}, "permittivity_at_633_nm": {"ε1": 2.0, "ε2": 23}, "interband_ε2": {"0.5 eV": 69, "0.75 eV": 47, "1 eV": 33, "1.25 eV": 29, "1.5 eV": 25, "2 eV": 23, "3 eV": 16, "5 eV": 14}, "colour_CIELAB": {"L*": 78, "a*": -1, "b*": 3, "C*": 3}, "sunlight_absorbed_by_an_opaque_piece_percent": 41, "daylight_through_a_10_nm_film_percent": 21, "width_of_hyperbolic_range_eV": 0.0, "absorption_of_a_small_sphere_in_water_um2_per_um3": {"400 to 700 nm": 13, "700 to 1350 nm": 5.1}, "mean_interband_ε2_from_800_to_2500_nm": 37}, "structure": {"cell": {"a": 4.583, "b": 13.775, "c": 6.678}, "sites": [["Hf", "4k", 0, 0, 0.251], ["Hf", "8n", 0, 0.3328, 0.2498], ["Nb", "2b", 0.5, 0, 0], ["Ir", "2c", 0.5, 0, 0.5], ["Ir", "4i", 0, 0.1689, 0], ["Ir", "4j", 0, 0.1678, 0.5]], "relaxed_in": "r²SCAN", "starting_structure": "a calculated one from the Alexandria database"}, "ground_state": {"method": "r²SCAN", "program": "dft", "energy_above_hull_meV_per_atom": 43, "magnetic_order": "none"}, "notes_on_the_results": {"notes": ["The free electrons' plasma energy is 4.42 eV (4.2 along a, 4.1 along b and 4.9 along c). The plasmon is given for light polarised along c, where the crystal conducts best. That polarisation's ε₁ first rises through zero at 2.02 eV, but with an ε₂ of 16 that is too damped to count as a plasmon. The lowest zero that is sharp, or has little loss, is the plasmon at 15.75 eV.", "For light polarised along c, the ε₂ of the transitions between bands is already over 1 at 0.3 eV, the lowest energy that is looked at, so no onset is given. A clear window, in which it stays under 1 just above the plasmon, is looked for only where the plasmon lies under 5 eV.", "At 633 nm, by axis, ε is 3.6 + 25i along a, 3.4 + 28i along b and −1.1 + 16i along c. Depending on the polarisation, it reflects 55% along a, 57% along b and 52% along c, a contrast of 5 points.", "The absorption of a small sphere of it in water has no strong, clear peak between 0.5 and 5 eV, but rises to 37 μm² per μm³ by 5 eV. The sphere's plasmon needs ε₁ near −3.5 and a small ε₂.", "From 2.17 eV to 3.44 eV, ε₁ is negative for one polarisation and positive for another, and that is the widest of several such stretches. But to count as hyperbolic it has to be larger in size than ε₂ in both, and no such range is 0.05 eV wide. Within that stretch it comes nearest at 2.98 eV, where ε is 0.50 + 16i along a, −2.4 + 16i along b and 2.3 + 16i along c."]}, "run_times": {"this_property": ["r²SCAN single point with independent-particle optics (12 atoms, 320 k-points, 80-point k-mesh for the optics, 252 bands, k·p interpolation between the k-points): 4.9 min on 4 vCPUs (Intel Xeon)."]}}